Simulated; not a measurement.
{"formula": "Mn3SiO4F2", "space_group": "Pnma", "property": "phonon spectrum", "method": {"name": "harmonic phonons by finite displacements in r²SCAN+U", "program": "The DFT code for the forces and phonopy 4.13 for the interpolation, with our own scripts for the force constants and sums", "known_error": "In our tests of r²SCAN on magnetic insulators, mostly with a U, the highest optical frequency at Γ, without any longitudinal shift, was typically 1% from the measured one and at worst 35% (17 crystals), and the entropy, which lacks the spins' part, up to 22% too low (4)."}, "notes": ["The force constants are from frozen waves at 8 distinct wavevectors, on a superlattice that is at least 9 Å across.", "The LO–TO splitting is from Born charges and ε∞ found by perturbation theory with PBEsol+U, on the crystal as relaxed in PBEsol+U, with a U of 3.9 eV on Mn, so the longitudinal modes and the highest frequency are less sure than the rest.", "The optical frequencies at Γ are without the shift of the longitudinal modes.", "On a superlattice under 10 Å across the displacements may be off by 5% or more, since it has few of the long waves on which they rest.", "The sums over the modes are given whether or not the crystal survives to each temperature, and leave out anharmonicity, thermal expansion and the spins' part.", "An instability between the calculated wavevectors could be missed, as could a weak one to a uniform strain.", "The Debye temperature is that of a Debye spectrum with the same mean frequency, and can lie far from the usual one, which rests on the sound waves.", "The dispersion's lines are in the reciprocal axes of the conventional cell, and run from Γ up to the wave that doubles the primitive cell. A point with * is interpolated, which is least sure for the lowest branches, and can make a real mode imaginary. At ζ = 0 the longitudinal modes have their shift for that direction. On a superlattice under 10 Å across, a low mode with * can be off by half or more, as one was in our test of HfVGe. Only the lowest and the highest modes are listed, and … stands for the rest.", "Wavevectors q are in the reciprocal axes of the conventional cell.", "The remaining notes are on the crystal's structure and ground state.", "In our tests on oxides of divalent Mn or Ni, the gap in r²SCAN with a U was mostly too narrow, by up to 1.8 eV.", "r²SCAN+U can choose the wrong magnetic order, or give one to a crystal that really has none."], "structure": {"cell": {"a": 10.789, "b": 9.195, "c": 4.87}, "sites": [["Mn", "4c", 0.088, 0.25, 0.0062], ["Mn", "8d", 0.1375, 0.5695, 0.486], ["Si", "4c", 0.2787, 0.25, 0.4218], ["O", "4c", 0.2767, 0.25, 0.754], ["O", "4c", 0.4178, 0.25, 0.2849], ["O", "8d", 0.2091, 0.1096, 0.2794], ["F", "8d", 0.0323, 0.0831, 0.7326]], "relaxed_in": "r²SCAN+U (U = 1.7 eV on Mn)", "starting_structure": "a calculated one from the Materials Project"}, "values": {"has_imaginary_modes": false, "highest_frequency_cm-1": 1005, "optical_frequencies_at_gamma_cm-1": [65, 74, 88, 101, 102, 105, 106, 111, 111, 114, 116, 123, 124, 130, 131, 133, 135, 141, 144, 150, 155, 158, 163, 170, 171, 172, 174, 176, 184, 184, 185, 186, 189, 190, 191, 196, 204, 210, 217, 220, 229, 231, 232, 236, 245, 251, 254, 256, 259, 268, 268, 269, 270, 272, 273, 281, 282, 287, 292, 293, 295, 298, 303, 307, 308, 312, 315, 316, 321, 323, 326, 333, 335, 336, 342, 362, 363, 370, 375, 379, 381, 416, 416, 418, 429, 430, 435, 436, 442, 507, 511, 513, 513, 517, 518, 519, 523, 555, 561, 575, 580, 830, 831, 833, 836, 853, 855, 870, 874, 892, 900, 907, 919, 944, 946, 952, 953], "highest_longitudinal_frequency_at_gamma_cm-1": 1005, "frequencies_at_zone_boundary_cm-1": {"q = (1/2, 0, 0)": [42, 42, 45, 45, 93, 93, 97, 97, 101, 101, 106, 106, 120, 120, 121, 121, 124, 124, 142, 142, 144, 144, 150, 150, 153, 153, 170, 170, 173, 173, 181, 181, 184, 184, 191, 191, 199, 199, 200, 200, 207, 207, 230, 230, 234, 234, 238, 238, 254, 254, 266, 266, 268, 268, 270, 270, 272, 272, 278, 278, 292, 292, 295, 295, 300, 300, 308, 308, 312, 312, 322, 322, 329, 329, 336, 336, 353, 353, 372, 372, 373, 373, 388, 388, 416, 416, 422, 422, 439, 439, 441, 441, 508, 508, 513, 513, 517, 517, 530, 530, 559, 559, 577, 577, 830, 830, 835, 835, 854, 854, 884, 884, 900, 900, 928, 928, 945, 945, 952, 952], "q = (0, 1/2, 0)": [53, 53, 63, 63, 95, 95, 97, 97, 102, 102, 102, 102, 125, 125, 129, 129, 138, 138, 149, 149, 150, 150, 154, 154, 156, 156, 157, 157, 161, 161, 178, 178, 185, 185, 188, 188, 194, 194, 199, 199, 212, 212, 219, 219, 230, 230, 231, 231, 253, 253, 256, 256, 264, 264, 267, 267, 279, 279, 284, 284, 298, 298, 300, 300, 310, 310, 311, 311, 313, 313, 317, 317, 322, 322, 343, 343, 356, 356, 364, 364, 374, 374, 378, 378, 415, 415, 423, 423, 436, 436, 447, 447, 511, 511, 513, 513, 523, 523, 526, 526, 566, 566, 571, 571, 832, 832, 833, 833, 871, 871, 879, 879, 907, 907, 913, 913, 948, 948, 949, 949], "q = (1/2, 1/2, 0)": [68, 68, 68, 68, 77, 77, 77, 77, 123, 123, 123, 123, 130, 130, 130, 130, 138, 138, 138, 138, 145, 145, 145, 145, 159, 159, 159, 159, 170, 170, 170, 170, 182, 182, 182, 182, 198, 198, 198, 198, 208, 208, 208, 208, 242, 242, 242, 242, 252, 252, 252, 252, 265, 265, 265, 265, 281, 281, 281, 281, 295, 295, 295, 295, 310, 310, 310, 310, 317, 317, 317, 317, 335, 335, 335, 335, 364, 364, 364, 364, 376, 376, 376, 376, 418, 418, 418, 418, 440, 440, 440, 440, 511, 511, 511, 511, 525, 525, 525, 525, 569, 569, 569, 569, 833, 833, 833, 833, 877, 877, 877, 877, 909, 909, 909, 909, 949, 949, 949, 949], "q = (1/2, 0, 1/2)": [81, 81, 100, 100, 102, 102, 107, 107, 110, 110, 114, 114, 118, 118, 124, 124, 126, 126, 138, 138, 149, 149, 151, 151, 154, 154, 154, 154, 164, 164, 178, 178, 184, 184, 187, 187, 190, 190, 194, 194, 222, 222, 223, 223, 224, 224, 224, 224, 232, 232, 237, 237, 251, 251, 254, 254, 273, 273, 286, 286, 288, 288, 289, 289, 289, 289, 298, 298, 315, 315, 316, 316, 334, 334, 335, 335, 338, 338, 362, 362, 375, 375, 411, 411, 445, 445, 450, 450, 460, 460, 464, 464, 494, 494, 495, 495, 495, 495, 498, 498, 571, 571, 571, 571, 839, 839, 839, 839, 870, 870, 872, 872, 879, 879, 882, 882, 983, 983, 990, 990], "q = (0, 0, 1/2)": [84, 84, 95, 95, 98, 98, 104, 104, 106, 106, 116, 116, 121, 121, 131, 131, 134, 134, 137, 137, 147, 147, 148, 148, 156, 156, 156, 156, 166, 166, 170, 170, 181, 181, 183, 183, 196, 196, 200, 200, 211, 211, 219, 219, 227, 227, 230, 230, 233, 233, 242, 242, 248, 248, 254, 254, 273, 273, 283, 283, 285, 285, 291, 291, 293, 293, 300, 300, 312, 312, 317, 317, 328, 328, 335, 335, 344, 344, 361, 361, 376, 376, 412, 412, 433, 433, 460, 460, 461, 461, 464, 464, 494, 494, 495, 495, 496, 496, 498, 498, 560, 560, 580, 580, 838, 838, 840, 840, 869, 869, 870, 870, 873, 873, 892, 892, 979, 979, 993, 993], "q = (0, 1/2, 1/2)": [91, 91, 99, 99, 101, 101, 104, 104, 117, 117, 119, 119, 121, 121, 125, 125, 131, 131, 135, 135, 136, 136, 146, 146, 160, 160, 168, 168, 170, 170, 171, 171, 178, 178, 179, 179, 193, 193, 196, 196, 207, 207, 215, 215, 228, 228, 229, 229, 238, 238, 241, 241, 252, 252, 252, 252, 278, 278, 282, 282, 288, 288, 291, 291, 293, 293, 296, 296, 314, 314, 321, 321, 329, 329, 336, 336, 344, 344, 347, 347, 387, 387, 401, 401, 429, 429, 460, 460, 466, 466, 475, 475, 491, 491, 495, 495, 498, 498, 500, 500, 558, 558, 576, 576, 838, 838, 839, 839, 869, 869, 870, 870, 873, 873, 892, 892, 981, 981, 991, 991], "q = (1/2, 1/2, 1/2)": [98, 98, 98, 98, 104, 104, 104, 104, 114, 114, 114, 114, 120, 120, 120, 120, 134, 134, 134, 134, 143, 143, 143, 143, 160, 160, 160, 160, 171, 171, 171, 171, 182, 182, 182, 182, 199, 199, 199, 199, 206, 206, 206, 206, 231, 231, 231, 231, 236, 236, 236, 236, 255, 255, 255, 255, 279, 279, 279, 279, 291, 291, 291, 291, 293, 293, 293, 293, 319, 319, 319, 319, 332, 332, 332, 332, 345, 345, 345, 345, 393, 393, 393, 393, 445, 445, 445, 445, 470, 470, 470, 470, 493, 493, 493, 493, 499, 499, 499, 499, 568, 568, 568, 568, 839, 839, 839, 839, 871, 871, 871, 871, 880, 880, 880, 880, 987, 987, 987, 987]}, "dispersion_cm-1": {"(ζ, 0, 0)": {"ζ = 0": [0, 0, 0, 65, 74, 88, 101, 103, 105, 106, 111, 111, 114, 116, 123, 123, 130, "…", 930, 944, 946, 952, 953], "ζ = 1/4*": [22, 23, 49, 58, 65, 91, 98, 102, 105, 107, 110, 114, 115, 117, 122, "…", 930, 944, 946, 952, 953], "ζ = 1/2": [42, 42, 45, 45, 93, 93, 97, 97, 101, 101, 106, 106, 120, 120, 121, 121, 124, 124, 142, 142, 144, 144, 150, 150, 153, 153, 170, 170, 173, 173, "…", 884, 884, 900, 900, 928, 928, 945, 945, 952, 952]}, "(0, ζ, 0)": {"ζ = 0": [0, 0, 0, 65, 74, 88, 101, 102, 105, 106, 111, 111, 114, 116, 123, 127, 130, "…", 919, 944, 946, 952, 953], "ζ = 1/4*": [26, 32, 58, 75, 82, 87, 88, 94, 101, 102, 107, 117, 123, 124, 127, "…", 915, 945, 946, 951, 952], "ζ = 1/2": [53, 53, 63, 63, 95, 95, 97, 97, 102, 102, 102, 102, 125, 125, 129, 129, 138, 138, 149, 149, 150, 150, 154, 154, 156, 156, 157, 157, 161, 161, "…", 879, 879, 907, 907, 913, 913, 948, 948, 949, 949]}, "(0, 0, ζ)": {"ζ = 0": [0, 0, 0, 65, 74, 88, 101, 102, 105, 106, 111, 111, 114, 123, 123, 124, 130, "…", 919, 944, 952, 953, 1005], "ζ = 1/4*": [50, 60, 86, 93, 95, 97, 102, 104, 108, 110, 112, 114, 117, 117, 120, "…", 905, 965, 965, 971, 1003], "ζ = 1/2": [84, 84, 95, 95, 98, 98, 104, 104, 106, 106, 116, 116, 121, 121, 131, 131, 134, 134, 137, 137, 147, 147, 148, 148, 155, 155, 156, 156, 166, 166, "…", 870, 870, 873, 873, 892, 892, 979, 979, 993, 993]}}, "density_of_states": {"bin_width_cm-1": 100, "percent_of_modes": [5, 27, 23, 14, 9, 8, 0, 0, 9, 4, 0]}, "mean_frequency_cm-1": 355, "mean_frequency_by_element_cm-1": {"Mn": 193, "Si": 580, "O": 470, "F": 256}, "debye_temperature_of_the_mean_frequency_K": 681, "widest_gap_cm-1": 233, "branch_groups": [{"branches": 92, "range_cm-1": [0, 475], "kinetic_energy_percent": {"Mn": 39, "O": 30, "F": 26}}, {"branches": 8, "range_cm-1": [491, 532], "kinetic_energy_percent": {"O": 76, "Si": 18}}, {"branches": 4, "range_cm-1": [555, 597], "kinetic_energy_percent": {"O": 79, "Si": 17}}, {"branches": 4, "range_cm-1": [830, 840], "kinetic_energy_percent": {"O": 99}}, {"branches": 8, "range_cm-1": [853, 930], "kinetic_energy_percent": {"O": 58, "Si": 41}}, {"branches": 4, "range_cm-1": [944, 1005], "kinetic_energy_percent": {"O": 53, "Si": 46}}], "zero_point_energy_meV_per_atom": 66.0, "vibrational_free_energy_meV_per_atom": {"50 K": 66, "100 K": 64, "200 K": 55, "298 K": 37, "600 K": -53, "1000 K": -228}, "vibrational_entropy_J_per_K_mol_atoms": {"50 K": 1.2, "100 K": 5.1, "200 K": 13.6, "298 K": 20.7, "600 K": 35.6, "1000 K": 47.7}, "isochoric_heat_capacity_J_per_K_mol_atoms": {"50 K": 3.0, "100 K": 8.8, "200 K": 15.8, "298 K": 19.2, "600 K": 23.0, "1000 K": 24.2}, "isochoric_specific_heat_at_298_K_J_per_g_K": 0.652, "mean_on_site_force_constant_N_per_m": {"Mn": 148, "Si": 721, "O": 269, "F": 86}, "rms_displacement_along_one_axis_at_298_K_Å": {"Mn": 0.085, "Si": 0.072, "O": 0.088, "F": 0.111}, "rms_displacement_along_one_axis_at_0_K_Å": {"Mn": 0.044, "Si": 0.042, "O": 0.057, "F": 0.066}, "rms_displacement_by_axis_at_298_K_Å": {"Mn": {"a": 0.084, "b": 0.084, "c": 0.086}, "Si": {"a": 0.077, "b": 0.073, "c": 0.064}, "O": {"a": 0.093, "b": 0.089, "c": 0.08}, "F": {"a": 0.101, "b": 0.118, "c": 0.113}}}, "ground_state": {"method": "r²SCAN+U", "program": "dft", "energy_above_hull_meV_per_atom": 0, "magnetic_order": "antiferromagnetic"}, "notes_on_the_results": {"notes": ["The zone's boundary is listed only where a wave doubles the cell. The softest mode there has 58% of its kinetic energy on Mn, 23% on O and 10% on Si, and moves the atoms mostly along b.", "The forces are those of its calculated antiferromagnetic order at 0 K."]}, "run_times": {"this_property": ["r²SCAN+U single point, 148 runs (spin-polarised): from 31 s (40 atoms, 32 k-points) to 2.3 min (80 atoms, 16 k-points) on 16 vCPUs, summing to 3.7 h.", "PBEsol+U single point, 2 runs (40 atoms, spin-polarised): 14 s (24 k-points) and 33 s (84 k-points) on 16 vCPUs (AMD EPYC).", "PBEsol+U relaxation (40 atoms, 24 k-points, spin-polarised, 5 steps): 22 s on 16 vCPUs (AMD EPYC).", "PBEsol+U single point with band energies, 2 runs (40 atoms, 84 k-points, spin-polarised): 38 s (bands at 5 k-points) and 57 s (bands at 74 k-points) on 16 vCPUs (AMD EPYC).", "PBEsol+U DFPT permittivity and Born charges with their ground state (40 atoms, 36 k-points, 96-point k-mesh for the field's response in a reduced basis, spin-polarised): 13 min on 16 vCPUs (AMD EPYC).", "phonopy, phonon spectrum and thermal properties from given force constants (40 atoms): 8 s on 4 vCPUs (AMD EPYC).", "phonopy, phonon density of states from given force constants (40 atoms): 3 s on 4 vCPUs (AMD EPYC).", "phonopy, phonon dispersion from given force constants (40 atoms): 2 s on 4 vCPUs (AMD EPYC).", "Together these used 64 vCPU-hours."]}}